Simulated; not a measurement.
{"formula": "Pd9Cu2Te", "space_group": "P4/mmm", "property": "electric field gradients and quadrupole couplings", "method": {"name": "r²SCAN", "program": "dft", "known_error": "In our tests on 74 crystals, none a known magnet or with a U, 83 quadrupole couplings lay typically 10% from the measured ones, but small ones can be far off, and in four salts with nearly degenerate d orbitals Fe's Mössbauer splittings were mostly 1.6 to 3 times too large."}, "notes": ["Spin–orbit coupling is left out, which can move the gradients at and beside Te. In our tests it moved some heavy elements' by next to nothing, and Bi's in Bi₂Se₃ by over half.", "The gradients are those of the magnetic state, whose order, uneven filling of the orbitals or slight distortion can give a site a gradient or an asymmetry that the structure's symmetry forbids."], "caution": "Some of these results are doubtful; see the notes after them.", "structure": {"cell": {"a": 3.952, "c": 11.508}, "sites": [["Pd", "1a", 0, 0, 0], ["Pd", "2e", 0, 0.5, 0.5], ["Pd", "2g", 0, 0, 0.3407], ["Pd", "4i", 0, 0.5, 0.1793], ["Cu", "2h", 0.5, 0.5, 0.3416], ["Te", "1c", 0.5, 0.5, 0]], "relaxed_in": "r²SCAN", "starting_structure": "a calculated one from the Alexandria database"}, "values": {"sites": null}, "ground_state": {"method": "r²SCAN", "program": "dft", "energy_above_hull_meV_per_atom": 50, "magnetic_order": "ferromagnetic", "kind_of_order_is_decided_in_this_method": false}, "notes_on_the_results": {"notes": ["The gradients are for atoms at rest. Vzz is the tensor's principal value of largest size, in 10²¹ V/m², and η its asymmetry. C_Q is the size of eQVzz/h, for ⁶³Cu, which has spin 3/2 and Q = −220 mb (Stone, IAEA, INDC(NDS)-0833, 2021). A site's number counts its element's sites in the structure's order. None is given as a value, since a gradient at Cu didn't settle.", "The gradient at Cu didn't settle, since its Vzz of about −0.01 changes by 0.12 on a coarser mesh of k-points.", "Vzz at other sites: Pd1 −7.98, Pd2 −2.60, Pd3 +1.31, Pd4 −4.28, Te +3.91.", "At another element's site that isn't called unsure, a coarser mesh of k-points may change the gradient by up to a quarter, or by 0.04 × 10²¹ V/m² where it is small.", "The remaining notes are on the crystal's structure and ground state.", "The magnetic order is undecided, since the lowest states are too close to rank with confidence. DFT often gives a metal weak moments that the real one lacks, so this one's may not be real.", "Spin–orbit coupling takes the ground state's largest spin moment from 0.16 to 0.06 μB."]}, "run_times": {"this_property": ["r²SCAN single point with electric field gradients, 2 runs (12 atoms, spin-polarised): 40 s (486 k-points) and 77 s (1,024 k-points) on 16 vCPUs (AMD EPYC)."]}}